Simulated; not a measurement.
{"film": "amorphous In–Ga–Zn oxide (In:Ga:Zn = 1:1:2)", "defect": "one added H", "method": "Plane-wave PAW DFT in VASP 6.6.1, with the potentials In_d, Ga_d_GW, Zn, O and H, at 450 eV, in a periodic amorphous cell of about 72 metal atoms, made self-consistent at the one k-point (¼, ¼, ¼). Each run begins with a rough one in PBEsol, which in a charged cell gives a BRMIX warning, as it starts from neutral atoms. Every run is a single point at a structure that r²SCAN relaxed in our DFT code, in a cell that a learned potential had quenched. A defect's structure is a minimum from a search about one site. It needn't be the lowest there, nor its charge the stable one. The cell has one defect for about 100 O, and a uniform background cancels any charge. Its O are matched to the perfect film's by the least movement, which also names any vacant site, and a distance from the defect is from the nearest of that site and its H. r²SCAN and LAK are meta-GGAs, and HSE06 is a screened hybrid. A hyperfine coupling, as ESR or ENDOR sees it, is between the cell's one unpaired electron and a nucleus, with the atoms at rest, scalar relativity and no spin–orbit coupling. It has an isotropic (Fermi contact) part and a dipolar one, and its principal values include both. The core's polarisation is included for O, and left out for the metals. The nuclear g-factors are 5.586 for ¹H, −0.758 for ¹⁷O, 1.231 for ¹¹⁵In, 1.344 for ⁶⁹Ga and 0.350 for ⁶⁷Zn, from PySCF's table. An atom's spin is that within its own sphere, so the atoms' spins add up to less than one, and H's small sphere holds only about 37% of a neutral H atom's. The spread is the share of the atoms over which the spin lies, by the participation ratio of their spins' sizes. The pattern's standard deviation is that in field of all the ESR lines together, resolved splittings included, from the couplings of all the cell's In, Ga and H, taken as those isotopes, over all directions, at a g of 2 and in a much greater field. It isn't one line's width, and where one nucleus gives most of it, ESR may see separate lines. In, Ga and Zn count as bonded to O within 2.65, 2.35 and 2.5 Å, and to H within 2.45, 2.2 and 2.25, and H to O within 1.3.", "film's_making": "The film is modelled by 8 cubic, periodic and stoichiometric cells of 162 atoms, with no surface and no hydrogen of their own. A learned potential cooled each from a melt, at 30 K/ps from 1,900 to 700 K, at no pressure. Most compositions were cooled more slowly, but those like this one then tend to crystallise. r²SCAN relaxed the cells to zero pressure, though a cube keeps a shear stress of about 1 GPa, and aged them: it put a vacancy (neutral, and +2) or a proton at each O, or a hydride beside each metal atom, relaxed, undid that and relaxed again, and kept any form that was over 0.04 eV lower with no O–O or metal–metal bond. A wider search can still find lower ones. A sputtered or ALD film isn't made so, and its structure may differ.", "known_errors": "Such a form is almost never the stable one, and many sites have none. Of about 2,100, 99% lay over the mean of the two neighbouring charges in HSE06, and a neutral H atom by 1.7 to 3.2 eV. In eight small radicals in r²SCAN, each element's largest principal values were on average within 3% of those of PySCF with all electrons. In another, whose spin lies in a p orbital of O, r²SCAN's isotropic part there was 50% too large, and HSE06's 4%. At a Zn with spin in its d shell, the core's term that is left out can exceed the isotropic coupling. In six defects' cells in r²SCAN, four k-points moved the largest isotropic coupling by at most 3%, though in three the gap closed, so a larger cell, which wasn't tried, might not hold the electron so. LAK's and HSE06's values are at r²SCAN's structure, and would differ at their own. No second code has repeated a film.", "lab_check": "Against the largest principal values at ten nuclei, of interstitial Zn in ZnSe, H in CaF₂, muonium in MgO and the radicals ZnH, GaO and InO, HSE06's median miss was 5%, with eight within 30%, which passes our bars of 15% and three quarters. r²SCAN's was 5%, and LAK's 6%. But the only Ga and In among them, in GaO and InO, were 46 and 68% too small in HSE06, 30 and 44% in r²SCAN, and 10 and 12% in LAK. We found no measured coupling of a vacancy, or in a film.", "series": "Hyperfine couplings: added H atoms in amorphous In–Ga–Zn oxide (In:Ga:Zn = 1:1:2)", "cell": {"name": "cell 8, site 133", "atoms_with_no_defect": "In18 Ga18 Zn36 O90", "side_Å": 12.73, "film's_density_g/cm³": 5.67}, "charge": "0", "hydrogen_is": "H on metal", "electrons": "one fewer than O²⁻, OH⁻, H⁻ and H₂ need, as with a neutral H atom or a hole on O", "spin's_spread": {"r²SCAN": 0.036, "LAK": 0.036, "HSE06": 0.03}, "atom_with_the_most_spin_in_its_sphere": {"r²SCAN": "H 162", "LAK": "H 162", "HSE06": "H 162"}, "nuclei,_which_are_any_H_and_the_atoms_with_the_most_spin_or_contact_density": [{"nucleus": "¹H of atom 162", "neighbours_(and_how_many_O_each_metal_has)": "Zn at 1.76 Å (4 O); nearest O at 2.31 and 2.54 Å", "spin_in_s,_p_and_d": {"r²SCAN": "0.247 0.001 0.000", "LAK": "0.247 0.000 0.000", "HSE06": "0.273 0.000 0.000"}, "isotropic_coupling_MHz": {"HSE06": 1036}, "principal_values_MHz": {"HSE06": [1034, 1037, 1038]}}, {"nucleus": "¹⁷O of atom 122", "from_the_defect_Å": 2.31, "moved_from_there_Å": 0.07, "spin_in_s,_p_and_d": {"r²SCAN": "0.006 0.127 0.000", "LAK": "0.006 0.137 0.000", "HSE06": "0.006 0.123 0.000"}, "isotropic_coupling_MHz": {"HSE06": -46}, "principal_values_MHz": {"HSE06": [-22, -22, -93]}}, {"nucleus": "¹⁷O of atom 81", "neighbours_(and_how_many_O_each_metal_has)": "Zn at 1.96 Å (4 O), Zn at 1.97 Å (4 O), Zn at 2.00 Å (5 O), Zn at 2.03 Å (5 O)", "from_the_defect_Å": 2.54, "in_the_perfect_film": "Zn at 1.95 Å (4 O), Zn at 1.98 Å (4 O), Zn at 2.00 Å (5 O), Zn at 2.03 Å (5 O)", "moved_from_there_Å": 0.06, "spin_in_s,_p_and_d": {"r²SCAN": "0.004 0.071 0.000", "LAK": "0.004 0.074 0.000", "HSE06": "0.004 0.069 0.000"}, "isotropic_coupling_MHz": {"HSE06": -30.2}, "principal_values_MHz": {"HSE06": [-16.7, -16.9, -56.9]}}, {"nucleus": "⁶⁷Zn of atom 42", "neighbours": "O at 1.97, 2.01, 2.01 and 2.05 Å; H at 1.76 Å; nearest metal Zn at 2.97 Å", "from_the_defect_Å": 1.76, "in_the_perfect_film": "O at 1.95, 1.97, 1.98 and 2.03 Å; nearest metal Zn at 2.93 Å", "moved_from_there_Å": 0.13, "spin_in_s,_p_and_d": {"r²SCAN": "-0.013 0.000 0.075", "LAK": "-0.014 -0.003 0.081", "HSE06": "-0.012 0.003 0.064"}, "isotropic_coupling_MHz": {"HSE06": -54.8}, "principal_values_MHz": {"HSE06": [-36.8, -58.9, -68.6]}}, {"nucleus": "⁶⁷Zn of atom 65", "neighbours": "O at 1.90, 1.98, 1.98 and 2.05 Å; nearest metal Zn at 2.93 Å", "from_the_defect_Å": 2.38, "in_the_perfect_film": "O at 1.90, 1.97, 1.97 and 2.04 Å; nearest metal Zn at 2.96 Å", "moved_from_there_Å": 0.05, "spin_in_s,_p_and_d": {"r²SCAN": "-0.003 -0.003 0.014", "LAK": "-0.003 -0.003 0.013", "HSE06": "-0.003 -0.003 0.010"}, "isotropic_coupling_MHz": {"HSE06": -14.1}, "principal_values_MHz": {"HSE06": [-11.8, -14.2, -16.4]}}, {"nucleus": "⁶⁷Zn of atom 45", "neighbours": "O at 1.95, 1.98, 2.04 and 2.05 Å; nearest metal Zn at 2.91 Å", "from_the_defect_Å": 2.74, "in_the_perfect_film": "O at 1.95, 1.98, 2.04 and 2.05 Å; nearest metal Zn at 2.91 Å", "moved_from_there_Å": 0.02, "spin_in_s,_p_and_d": {"r²SCAN": "-0.002 -0.002 0.001", "LAK": "-0.002 -0.002 0.001", "HSE06": "-0.002 -0.002 0.000"}, "isotropic_coupling_MHz": {"HSE06": -7.4}, "principal_values_MHz": {"HSE06": [-7.2, -7.4, -7.6]}}, {"nucleus": "⁶⁷Zn of atom 47", "neighbours": "O at 2.03, 2.06, 2.08, 2.14 and 2.48 Å; nearest metal Zn at 2.93 Å", "from_the_defect_Å": 2.38, "in_the_perfect_film": "O at 2.03, 2.06, 2.07, 2.13 and 2.43 Å; nearest metal Zn at 2.96 Å", "moved_from_there_Å": 0.04, "spin_in_s,_p_and_d": {"r²SCAN": "-0.003 -0.001 0.005", "LAK": "-0.003 -0.002 0.005", "HSE06": "-0.003 -0.002 0.004"}, "isotropic_coupling_MHz": {"HSE06": -11.5}, "principal_values_MHz": {"HSE06": [-10.0, -12.0, -12.5]}}], "ESR_pattern's_standard_deviation_mT": {"whole": {"r²SCAN": 17.4, "LAK": 17.3, "HSE06": 18.8}, "without_the_nucleus_that_adds_most": {"r²SCAN": 3.3, "LAK": 3.7, "HSE06": 3.4}}, "run_times": ["r²SCAN single point with spin, and hyperfine couplings, in VASP (163 atoms): 1,474 s on 16 vCPUs (Intel Xeon).", "LAK single point with spin, and hyperfine couplings, in VASP (163 atoms): 2,551 s on 16 vCPUs (AMD EPYC).", "HSE06 single point with spin, and hyperfine couplings, in VASP (163 atoms): 4,000 s on 32 vCPUs (AMD EPYC)."]}